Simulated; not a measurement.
{"formula": "YGa2", "space_group": "P6/mmm", "property": "relaxed structure and ground state", "method": {"name": "RPBE", "program": "dft", "in_general": "The crystal is relaxed with density functional theory in a plane-wave PAW code, using RPBE, a GGA functional, with spin. DFT starts from a learned potential's guess (PET-MAD or PET-OMat) where that lies near the starting structure, and from the starting structure too where the guess goes far. A few collinear magnetic orders are tried wherever a moment survives, and the relaxation keeps the starting symmetry unless such an order lowers it. All this is at 0 K, for perfectly ordered crystals, without zero-point energy, spin–orbit coupling, a Hubbard U or long-range dispersion forces."}, "structure": {"cell": {"a": 4.258, "c": 4.159}, "sites": [["Y", "1a", 0, 0, 0], ["Ga", "2d", "1/3", "2/3", 0.5]], "relaxed_in": "RPBE", "starting_structure": "a measured one from the Crystallography Open Database", "before_relaxation": {"space_group": "P6/mmm", "cell": {"a": 4.217, "c": 4.111}, "sites": [["Y", "1a", 0, 0, 0], ["Ga", "2d", "1/3", "2/3", 0.5]]}}, "values": {"volume_Å3_per_atom": 21.77, "density_g_per_cm3": 5.81, "formation_energy_eV_per_atom": -0.637, "band_gap_eV": 0.0, "magnetic_order": "none"}, "measured": ["Measured at an unlisted temperature: a = 4.217 Å and c = 4.111 Å (Yatsenko et al., Journal of the Less-Common Metals 64, 185, 1979; COD 1523117). The relaxed volume is 3.1% larger."], "notes_on_the_results": {"notes": ["Relaxed YGa₂: space group P6/mmm, 3 atoms in the primitive cell, 21.77 Å³ per atom, 5.81 g/cm³", "Neighbours: Y has 12 Ga at 3.22 Å. Ga has 3 Ga at 2.46 Å and 6 Y at 3.22 Å.", "Formation energy: −0.637 eV per atom, from hcp Y (space group P6_3/mmc) and α-Ga (space group Cmce).", "Magnetism: no moments. No lower state came from starting with parallel spins.", "Band gap (RPBE): none, so it is a metal. The density of states at the Fermi level, averaged over about 0.1 eV, is 0.41 per eV per atom."]}, "run_times": {"this_calculation": ["RPBE single point, 4 runs (3 atoms): from 4 s (576 k-points, light settings) to 5 s (576 k-points, spin-polarised, light settings) on 4 vCPUs, summing to 18 s.", "RPBE relaxation, 2 runs (3 atoms, 5 steps): 7 s (9×9×9 k-mesh) and 14 s (16×16×16 k-mesh) on 4 vCPUs (AMD EPYC).", "RPBE single point with band energies (3 atoms, 810 k-points, bands at 278 k-points): 5 s on 4 vCPUs (Intel Xeon).", "Together these used 2.9 vCPU-minutes."]}}